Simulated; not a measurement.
{"formula": "ZrTiZn4", "space_group": "F-43m", "property": "magnetic moments under pressure", "method": {"name": "r²SCAN, from cells of slightly less and more volume with the shape and atoms relaxed, at 0 K", "program": "dft", "known_error": "In our tests of r²SCAN on three strongly magnetic metals, the net moment's fall with pressure was within 12% of the measured one in two of them, but three times too small in YFe₂, and in 29 crystals whose d ln m/d ln V was 1 or more, another meta-GGA found no magnetic order in half, and typically differed by a factor of two in the rest."}, "notes": ["The remaining notes are on the crystal's structure and ground state.", "r²SCAN can give a metal moments that are too large, or that the real one lacks, and can choose the wrong order."], "structure": {"cell": {"a": 7.221}, "sites": [["Zr", "4a", 0, 0, 0], ["Ti", "4c", 0.25, 0.25, 0.25], ["Zn", "16e", 0.6249, 0.6249, 0.6249]], "relaxed_in": "r²SCAN", "starting_structure": "a calculated one from the Alexandria database"}, "values": {"log_moment_slope_with_log_volume": 0.33, "hydrostatic_bulk_modulus_GPa": 115}, "ground_state": {"method": "r²SCAN", "program": "dft", "energy_above_hull_meV_per_atom": 0, "magnetic_order": "ferromagnetic"}, "notes_on_the_results": {"notes": ["With 2% less and more volume (steps of 0.02 in ln V), and the shape and atoms relaxed, in the same magnetic order, the pressure changes by +2.41 and −2.21 GPa, which is a bulk modulus of 115 GPa.", "The integral of the spin density's size, which is 0.45 μB per atom, changes by −0.64% when squeezed and by +0.69% when stretched, so d ln m/d ln V is 0.33. The net moment changes by −0.010 and +0.012 μB per formula unit."]}, "run_times": {"this_property": ["r²SCAN relaxation in a fixed cell, 3 runs (6 atoms, 1,024 k-points, spin-polarised): from 9 s (1 step) to 12 s (3 steps) on 16 vCPUs (AMD EPYC), summing to 32 s."]}}